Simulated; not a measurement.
{"film": "amorphous In–Ga–Zn oxide (In:Ga:Zn = 10:1:1)", "defect": "an oxygen vacancy", "method": "Plane-wave PAW DFT in VASP 6.6.1, with the potentials In_d, Ga_d_GW, Zn, O and H, at 450 eV, in a periodic amorphous cell of about 72 metal atoms, made self-consistent at the one k-point (¼, ¼, ¼). Each run begins with a rough one in PBEsol, which in a charged cell gives a BRMIX warning, as it starts from neutral atoms. Every run is a single point at a structure that r²SCAN relaxed in our DFT code, in a cell that a learned potential had quenched. A defect's structure is a minimum from a search about one site. It needn't be the lowest there, nor its charge the stable one. The cell has one defect for about 100 O, and a uniform background cancels any charge. Its O are matched to the perfect film's by the least movement, which also names any vacant site, and a distance from the defect is from the nearest of that site and its H. r²SCAN and LAK are meta-GGAs, and HSE06 is a screened hybrid. A shift is a core electron's binding energy, as XPS sees it, less its element's mean in the perfect cell. An initial-state shift has no hole, and is that of the depth of r²SCAN's 1s level, for the metals too. A shift with the hole comes from the cost in total energy of taking an electron from one atom's O 1s, In 3d, Ga 2p or Zn 2p shell and out of the cell, while the valence electrons relax, without spin, and the atoms and the other core electrons are held. That cost less the 1s level's depth is set against its mean over eight O, or two atoms of that metal, drawn at random from the perfect cell, and the difference is added to the initial-state shift. A defect's cell is aligned with the perfect one on the levels of the half of the atoms that lie furthest from the defect. The atoms described are any hydroxyl's O, the nearest metal to any H on metal and, where electrons are trapped, the nearby metal or pair of metals whose spheres gain most s electrons in r²SCAN. Beside an H, those must also match the metals that hold the electrons in our DFT code. If that leaves no O or no metal, the most changed one is added, which is that within 4 Å whose 1s level the defect moves most, up or down. In, Ga and Zn count as bonded to O within 2.65, 2.35 and 2.5 Å, and to H within 2.45, 2.2 and 2.25, and H to O within 1.3.", "film's_making": "The film is modelled by 7 cubic, periodic and stoichiometric cells of 177 atoms, with no surface and no hydrogen of their own. A learned potential cooled each from a melt, at 30 K/ps from 1,900 to 700 K, at no pressure. Most compositions were cooled more slowly, but those like this one then tend to crystallise. 1 more of this film's cells was dropped for beginning to crystallise. r²SCAN relaxed the cells to zero pressure, though a cube keeps a shear stress of about 1 GPa, and aged them: it put a vacancy (neutral, and +2) or a proton at each O, or a hydride beside each metal atom, relaxed, undid that and relaxed again, and kept any form that was over 0.04 eV lower with no O–O or metal–metal bond. A wider search can still find lower ones. A sputtered or ALD film isn't made so, and its structure may differ.", "known_errors": "An initial-state shift can have the wrong sign beside a defect: in our first 450 or so defects, r²SCAN's hole added 0.4 to 1.0 eV at a hydroxyl, and took 0.3 to 1.0 eV from a metal with trapped electrons, 0.2 ± 0.1 from a hydride's metal and 0.1 ± 0.2 from an O beside a vacancy. Beside a charged defect that was alone, with no free carriers, the shifts would be roughly 0.2 eV higher for each positive charge and lower for each negative one, which can be 100% of them, and that isn't added. The few drawn atoms leave the zero of the shifts with a hole unsure by about 0.04 eV, or 8% of a shift of 0.5 eV. In five defects' cells, a cutoff of 600 eV or four k-points moved r²SCAN's shifts by at most 0.01 eV, or 2% of their mean size. Between gases, such shifts were within about 5% of those of PySCF with all electrons, though each metal had only two or three gases. No larger cell was tried, and no second code has repeated a film.", "lab_check": "Against hydroxyls' measured O 1s shifts in eight crystalline hydroxides and oxyhydroxides, r²SCAN's were 14% (0.16 eV) off on average, mostly too small, which passes our bar of 25%. LAK's and HSE06's were 12% off. In amorphous InGaZnO₄, ZnGa₂O₄ and ZnAl₂O₄, seven separations of O 1s from a metal's line, less the same in that metal's own oxide, were 92% (0.23 eV) off in r²SCAN, which misses that bar, though the sources themselves scatter by 0.1 to 0.3 eV. The shifts of metal–metal bonds in GaSe and InSe had the right sign and were 33% too small, but are too few for a test. No shift at a vacancy or a hydride was checked.", "series": "XPS shifts: oxygen vacancies in amorphous In–Ga–Zn oxide (In:Ga:Zn = 10:1:1)", "cell": {"name": "cell 2, site 94", "atoms_with_no_defect": "In60 Ga6 Zn6 O105", "side_Å": 13.31, "film's_density_g/cm³": 6.57}, "charge": "0", "metals_about_the_vacant_site_in_the_perfect_film": "In3", "atoms_within_4_Å_of_the_defect_or_described_below,_by_their_numbers_in_this_cell,_xyz_in_Å": "the vacant site: 0.00 0.00 0.00; In 30: 0.48 1.61 -0.79; In 13: 0.13 -1.52 -1.34; In 16: 0.43 -1.08 1.99; O 137: 0.11 -2.73 0.53; O 158: 2.39 -0.68 1.46; O 172: 0.20 2.87 0.94; O 175: -0.61 -0.39 -3.05; O 167: 2.27 -1.69 -1.51; O 72: 2.70 1.60 -0.77; O 160: -2.13 -2.09 -1.28; O 145: -1.63 -1.65 2.40; O 86: -1.51 2.67 -1.64; O 108: 0.34 0.44 3.47; In 54: 3.49 -0.34 -0.33; O 149: -3.38 0.75 -1.29; In 31: 0.72 2.36 2.87; In 2: -2.01 -3.17 0.64; In 40: -2.16 1.03 -3.06", "about_this_form": ["In r²SCAN this form's highest filled level lies over the conduction edge or within 0.3 eV of it, so in a larger cell the band may take its electrons."], "atoms": [{"line": "O 1s of atom 158", "is": "the most changed O within 4 Å", "neighbours_(and_how_many_O_each_metal_has)": "In at 2.07 Å (5 O), In at 2.10 Å (6 O), In at 2.13 Å (6 O)", "from_the_defect_Å": 2.88, "in_the_perfect_film": "In at 2.07 Å (5 O), In at 2.10 Å (6 O), In at 2.10 Å (6 O)", "moved_from_there_Å": 0.15, "initial-state_shift_in_r²SCAN_eV": -0.49, "of_which_the_change_from_the_perfect_film_eV": 0.36, "shift_with_the_hole_eV": {"r²SCAN": -0.57, "LAK": -0.61, "HSE06": -0.61}}, {"line": "In 3d of atom 30", "is": "a metal with a share of the trapped electrons", "neighbours": "O at 2.16, 2.22, 2.31 and 2.41 Å; nearest metal In at 3.19 Å", "from_the_defect_Å": 1.85, "in_the_perfect_film": "O at 2.07, 2.11, 2.16, 2.23 and 2.28 Å; nearest metal In at 3.31 Å", "moved_from_there_Å": 0.27, "s_electrons_gained_in_r²SCAN": 0.15, "initial-state_shift_in_r²SCAN_eV": 0.48, "of_which_the_change_from_the_perfect_film_eV": 0.27, "shift_with_the_hole_eV": {"r²SCAN": -0.36, "LAK": -0.36, "HSE06": -0.44}}, {"line": "In 3d of atom 13", "is": "a metal with a share of the trapped electrons", "neighbours": "O at 2.16, 2.17, 2.18, 2.23 and 2.33 Å; nearest metal In at 3.15 Å", "from_the_defect_Å": 2.03, "in_the_perfect_film": "O at 2.10, 2.15, 2.16, 2.18, 2.23 and 2.32 Å; nearest metal In at 3.13 Å", "moved_from_there_Å": 0.12, "s_electrons_gained_in_r²SCAN": 0.04, "initial-state_shift_in_r²SCAN_eV": 0.17, "of_which_the_change_from_the_perfect_film_eV": 0.6, "shift_with_the_hole_eV": {"r²SCAN": -0.39, "LAK": -0.44, "HSE06": -0.47}}], "other_atoms_within_4_Å": {"columns": "the atom (and its neighbours), its distance from the defect in Å, its initial-state shift in r²SCAN, and the change in that from the perfect film, in eV", "rows": ["In 16 (5 O, was 6 O) 2.31 -0.21 0.51", "O 137 (In4) 2.78 0.20 0.29", "O 172 (In3) 3.03 0.03 0.01", "O 175 (In3) 3.13 -0.24 0.06", "O 167 (In4) 3.21 0.20 0.07", "O 72 (In4) 3.23 -0.10 -0.06", "O 160 (In4) 3.25 0.21 0.07", "O 145 (In4) 3.34 -0.11 0.18", "O 86 (In3Ga) 3.48 0.25 -0.18", "O 108 (In3) 3.52 -0.13 0.13", "In 54 (6 O) 3.52 -0.52 0.05", "O 149 (In2Ga) 3.70 0.13 -0.04", "In 31 (5 O) 3.78 -0.08 0.04", "In 2 (7 O, was 6 O) 3.81 -0.10 0.08", "In 40 (6 O, was 5 O) 3.88 -0.18 -0.04"]}, "initial-state_shifts_in_r²SCAN_of_the_cell's_104_O": {"mean_change_from_the_perfect_film_of_the_11_within_4_Å_eV": 0.08, "greatest_eV": {"here": 1.0, "at_the_same_sites_in_the_perfect_film": 1.03}, "number_over_+0.8_eV": {"here": 2, "at_the_same_sites_in_the_perfect_film": 2}}, "mean_seconds_for_one_hole_on_16_vCPUs,_with_the_last_two_starting_from_r²SCAN's_orbitals": {"the start in PBEsol": 270, "r²SCAN": 458, "LAK": 593, "HSE06": 2773}, "run_times": ["r²SCAN ground state, with core levels and field gradients, in VASP, 2 runs (176 to 177 atoms): 630 to 853 s each on 16 vCPUs (AMD EPYC, Intel Xeon).", "single points with a core hole in r²SCAN, then LAK, then HSE06, in VASP, 3 runs (176 atoms): 3,757 to 4,515 s each on 16 vCPUs (AMD EPYC, Intel Xeon).", "LAK ground state, with core levels and field gradients, in VASP (176 atoms): 1,177 s on 16 vCPUs (AMD EPYC).", "HSE06 ground state, with core levels and field gradients, in VASP (176 atoms): 3,080 s on 16 vCPUs (Intel Xeon)."]}